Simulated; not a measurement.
{"formula": "BaMgTiF7", "space_group": "P2_1/c", "property": "effective masses", "method": {"name": "r²SCAN+U without spin–orbit coupling or phonons, as the bare bands' conductivity masses, averaged over each edge's carriers at 300 K", "program": "The DFT code and BoltzTraP2 26.3.1"}, "notes": ["A carrier's mass is the harmonic mean over directions.", "The distance to the next band is the least at one k-point, among the states within 0.1 eV of the edge.", "A density-of-states mass is that of one band with both spins which would hold as many carriers.", "The moments are held in their order, which a real crystal may have lost at 300 K. Another order, even of nearly the same energy, can halve or double a heavy mass.", "Values are capped at 50 mₑ. A heavier mass is only rough, and the interpolation's noise can make it far too light.", "These masses can depend strongly on the U, and with the same U two codes differed by a quarter in one of our tests. Real carriers in such a crystal may hop as small polarons, which are left out.", "Coordinates of k are in the reciprocal axes of the conventional cell.", "The remaining notes are on the crystal's structure and ground state.", "In our tests on five chlorides and bromides, the gap in r²SCAN with a U was up to 1.5 eV too narrow. We have tested no fluoride, whose gap may be several eV too narrow.", "r²SCAN+U can choose the wrong magnetic order, or give one to a crystal that really has none.", "A U can give moments to a compound with one d electron that really has none, as it does the metal SrVO₃, and VO₂, whose ions really pair."], "caution": "Some of these results are doubtful; see the notes after them.", "values": {"electron_mass_mₑ": "over 50", "electron_masses_by_direction_mₑ": {"at 15° from c": 46, "along b": "over 50", "at 15° from the normal to the bc plane": "over 50"}, "electron_density_of_states_mass_mₑ": 17, "effective_density_of_conduction_states_at_300_K_per_cm3": 1.8e+21, "conduction_bottom_at": "Γ", "distance_to_the_next_conduction_band_of_its_spin_eV": 0.0, "distance_to_the_conduction_bottom_of_the_other_spin_eV": 0.65, "hole_mass_mₑ": "over 50", "hole_masses_by_direction_mₑ": {"at 21° from [10−1]": "over 50", "along b": "over 50", "at 8° from [101]": "over 50"}, "hole_density_of_states_mass_mₑ": 18, "effective_density_of_valence_states_at_300_K_per_cm3": 1.9e+21, "valence_top_at": "zone-boundary point k = (0.5, 0, 0)", "distance_to_the_next_valence_band_of_its_spin_eV": 0.0, "distance_to_the_valence_top_of_the_other_spin_eV": "over 3"}, "structure": {"cell": {"a": 5.631, "b": 9.882, "c": 9.553, "beta": 92.73}, "sites": [["Ba", "4e", 0.2325, 0.1817, 0.0006], ["Mg", "4e", 0.1916, 0.6057, 0.8102], ["Ti", "4e", 0.3066, 0.6101, 0.1883], ["F", "4e", 0.0219, 0.7162, 0.2506], ["F", "4e", 0.1085, 0.5396, 0.6272], ["F", "4e", 0.1254, 0.0544, 0.6263], ["F", "4e", 0.2443, 0.6908, 0.0019], ["F", "4e", 0.3768, 0.0499, 0.3743], ["F", "4e", 0.3913, 0.545, 0.3694], ["F", "4e", 0.4721, 0.715, 0.7486]], "relaxed_in": "r²SCAN+U (U = 1.4 eV on Ti)", "starting_structure": "a calculated one from the Materials Project"}, "ground_state": {"method": "r²SCAN+U", "program": "dft", "energy_above_hull_meV_per_atom": 1, "magnetic_order": "ferromagnetic", "kind_of_order_is_decided_in_this_method": false}, "notes_on_the_results": {"notes": ["Electrons, whose edge lies at Γ: 45.9 mₑ at 15° from c, 150 along b and 170 at 15° from the normal to the bc plane, with a harmonic mean of 88. Their density-of-states mass, that of one band with both spins which would hold as many carriers as all their valleys do, is 17.3 mₑ. At the edge's own wavevector, the next band of its spin lies 0.04 eV higher. Among the states within 0.1 eV of the edge, that vertical distance falls to zero. The other spin's edge lies about 0.65 eV higher.", "Holes, whose edge lies at the zone-boundary point k = (0.5, 0, 0): 110 mₑ at 21° from [10−1], 150 along b and 280 at 8° from [101], with a harmonic mean of 160. Their density-of-states mass, that of one band with both spins which would hold as many carriers as all their valleys do, is 18.1 mₑ. At the edge's own wavevector, the next band of its spin lies 0.04 eV lower. Among the states within 0.1 eV of the edge, that vertical distance falls to zero. The other spin's edge lies about 3.83 eV lower.", "The interpolation failed our checks on a uniform k-mesh of 108 points, so these masses are from one of 270, with any finer points near the band edges.", "The remaining notes are on the crystal's structure and ground state.", "The magnetic order is undecided, since the lowest states are too close to rank with confidence.", "The gap depends on the order: in r²SCAN+U and on the same k-points, another state, with opposed spins and no net moment, has a gap that is 0.07 eV wider."], "on_the_method": {"known_error": "We have no test on magnets or on bands as narrow as its electrons' and holes', whose masses depend strongly on the functional and the U, and whose real carriers often hop as small polarons."}}, "run_times": {"this_property": ["r²SCAN+U single point with band energies, 9 runs (40 atoms, 84 k-points, spin-polarised): from 42 s (bands at 5 k-points) to 4.8 min (bands at 320 k-points) on 16 vCPUs (AMD EPYC), summing to 24 min.", "BoltzTraP2, band interpolation and Boltzmann transport, 2 runs (40 atoms, 12 bands): 4 s (52 irreducible k-points) and 5 s (168 irreducible k-points) on 4 vCPUs (AMD EPYC).", "Together these used 6.5 vCPU-hours."]}}